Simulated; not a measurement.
{"formula": "TiO(IO3)2", "space_group": "Cmc2_1", "property": "Bader charges", "method": {"name": "r²SCAN+rVV10, with Bader's analysis of the density", "program": "our DFT code", "known_error": "In our tests on over 100 crystals, our DFT code's and VASP's mean charges of an element differed by 0.01 e in the median, and by about 0.3 e at most, in perchlorates, where our DFT code's match a calculation with all the electrons."}, "notes": ["Sites are numbered by element in the order of the structure's list, and are given only where an element's atoms differ by 0.05 e or more.", "A Bader charge is not an oxidation state: in a salt it's usually smaller, and in an alloy it also counts how the atoms share the space.", "Our own script averages the atoms' charges, and gives any maximum of the density on a bond between two like atoms of a non-metal or metalloid to those atoms.", "The values leave out spin–orbit coupling.", "The remaining notes are on the crystal's structure and ground state.", "The gap in r²SCAN+rVV10 is typically 20 to 30% too narrow, by our tests."], "structure": {"cell": {"a": 10.173, "b": 8.062, "c": 7.186}, "sites": [["Ti", "4a", 0, 0.0054, 0], ["I", "8b", 0.2416, 0.3062, 0.2344], ["O", "4a", 0, 0.0752, 0.2328], ["O", "8b", 0.1369, 0.1678, 0.5429], ["O", "8b", 0.1378, 0.1701, 0.9266], ["O", "8b", 0.1695, 0.4918, 0.7356]], "relaxed_in": "r²SCAN+rVV10", "starting_structure": "a calculated one from the Materials Project"}, "values": {"mean_charges_e": {"Ti": 2.36, "I": 2.76, "O": -1.13}, "charges_of_unlike_sites_e": {"O1": -1.12, "O2": -1.15, "O3": -1.16, "O4": -1.07}, "mean_basin_volumes_Å3": {"Ti": 6.9, "I": 15.2, "O": 15.1}}, "ground_state": {"method": "r²SCAN+rVV10", "program": "our DFT code", "energy_above_hull_meV_per_atom": 8, "magnetic_order": "none"}, "notes_on_the_results": {"notes": ["The basins leave out 3% of the cell, where the density is under 0.001 electrons per bohr³."]}, "run_times": {"this_property": ["Our DFT code, r²SCAN+rVV10 single point with Bader charges (20 atoms, 144 k-points): 20 s on 16 vCPUs (AMD EPYC)."]}}